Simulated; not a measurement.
{"material": "amorphous Mg₀.₇Al₀.₃O₁.₁₅ on Ge", "family": "amorphous insulators on silicon, germanium and other cubic channels", "design": {"channel": "Ge", "host": "Mg", "guest": "Al", "share": 0.3, "nitrogen": 0}, "what": "one periodic stack of amorphous Mg₀.₇Al₀.₃O₁.₁₅ and Ge(001), with two interfaces", "formula": "Al22Mg51Ge88O100", "method": "A stack is periodic, with two abrupt interfaces on Ge(001), and has no native oxide, interlayer, hydrogen or fixed charge. The insulator has just enough extra anions to take the electrons of the faces' cut bonds. The insulator was melted and quenched between the faces by the learned potential PET-MAD, with every mass set to 25 u, under restraints that keep the channel whole, its back bonds free of anions, the anions apart and the film unpolarised. Then r²SCAN relaxed it for up to about eight steps at one k-point, with the channel's inner planes held, and lined up the two sides by the potentials at their atoms. The insulator's edges are medians over 6 cells of the glass alone, which PET-MAD quenched and r²SCAN relaxed. They are from PBE0 with 1/ε∞ of exact exchange, in one snapshot of PET-MAD's zero-point and 300 K vibrations. The channel's edges are HSE06's at r²SCAN's lattice, with the valence edge raised as spin–orbit coupling raises r²SCAN's. The code is our DFT code, but for the channel's lattice and spin–orbit shift and the glass's ε∞, which are VASP's.", "check_against_measurements": {"summary": "This method failed its check, against internal photoemission from one group on 12 channels and photoemission from seven groups on silicon. Between channels, a change in the insulator's conduction edge over the channel's valence edge was 0.68 eV off (root mean square), where 0.5 was allowed and predicting no change gives 0.70. A change of insulator was 0.69 eV off for electrons, against 0.64, and 0.87 for holes, against 0.92. Without silica, both were about twice as far off as predicting no change. Against internal photoemission, the conduction edges of insulators other than silica lay 0.5 eV too low on silicon, on average, and 0.5 eV too high on germanium. Barriers for holes were 0.7 eV too high on average, and Al₂O₃'s and HfO₂'s on silicon 0.9 to 2.3 eV too high. Nine of the alloy channels weren't compared, SiGe among them. The channel's gap, which the barrier for electrons subtracts, is unchecked, as are the density, the permittivity and the bonds.", "properties": {}}, "caveats": ["The potential feels no long-range field, and it sets where the ions near the interface end up, and so the interface's dipole. Melting eight pairs again in r²SCAN moved their mean barriers by up to 0.7 eV, and the standard errors leave that out.", "A stack has a gap if r²SCAN gives it over 0.3 eV at its one k-point. The others are averaged in, and the mean is unsound if they are the majority.", "By our own rule, a cell is partly crystallised if its cations' strongest Bragg peak is over half a perfect crystal's. Glassy ones have 0.15 to 0.4 of it, and some lie between.", "The hybrid's gaps of these glasses can miss those of real films by about 2 eV either way. Silica's is 9.9 eV against a measured 8.9 (Afanas'ev and Stesmans, 2000)."], "this_stack": {"electron_barrier_ev": 2.626, "hole_barrier_ev": 2.904, "r2scan_gap_at_one_k_point_ev": 0.036}, "mean_of_all_stacks": {"electron_barrier_ev": 2.247, "hole_barrier_ev": 3.283, "percent_with_a_gap": 90.0}, "partly_crystallised": false, "strongest_bragg_peak_of_the_cations": 0.258, "mean_atom_of_the_channel_faces": {"bonds_to_insulator_anions": 2.062, "bonds_to_insulator_cations": 0.312, "bonds_along_the_face": 0.0, "share_with_under_four_bonds": 0.062}, "largest_force_left_ev_angstrom": 0.078, "quench_ps": 14.1, "structure_from_learned_potential": {"lattice_angstrom": [[11.361, 0.0, 0.0], [0.0, 11.361, 0.0], [0.0, 0.0, 32.125]], "sites_fractional": [["Ge", 0.9949, 0.976, 0.4496], ["Ge", 0.2802, 0.2721, 0.4285], ["Ge", 0.0143, 0.5238, 0.4455], ["Ge", 0.2455, 0.7167, 0.4532], ["Ge", 0.4997, 0.0168, 0.4408], ["Ge", 0.727, 0.2174, 0.4483], ["Ge", 0.4918, 0.4931, 0.4396], ["Ge", 0.7699, 0.784, 0.446], ["Ge", 0.1192, 0.3836, 0.398], ["Ge", 0.3861, 0.1266, 0.3897], ["Ge", 0.136, 0.8663, 0.4052], ["Ge", 0.3737, 0.6287, 0.3982], ["Ge", 0.6373, 0.3728, 0.4014], ["Ge", 0.8791, 0.1192, 0.4038], ["Ge", 0.6251, 0.8811, 0.4001], ["Ge", 0.8762, 0.6363, 0.4017], ["Ge", 0.9971, 0.2486, 0.3564], ["Ge", 0.2483, 0.9959, 0.3551], ["Ge", 0.0054, 0.7538, 0.3561], ["Ge", 0.2493, 0.5026, 0.3536], ["Ge", 0.5116, 0.2588, 0.3521], ["Ge", 0.7525, 0.002, 0.3554], ["Ge", 0.5024, 0.7535, 0.3555], ["Ge", 0.7555, 0.5041, 0.3567], ["Ge", 0.125, 0.125, 0.3094], ["Ge", 0.375, 0.375, 0.3094], ["Ge", 0.125, 0.625, 0.3094], ["Ge", 0.375, 0.875, 0.3094], ["Ge", 0.625, 0.125, 0.3094], ["Ge", 0.875, 0.375, 0.3094], ["Ge", 0.625, 0.625, 0.3094], ["Ge", 0.875, 0.875, 0.3094], ["Ge", 0.0, 0.0, 0.2652], ["Ge", 0.25, 0.25, 0.2652], ["Ge", 0.0, 0.5, 0.2652], ["Ge", 0.25, 0.75, 0.2652], ["Ge", 0.5, 0.0, 0.2652], ["Ge", 0.75, 0.25, 0.2652], ["Ge", 0.5, 0.5, 0.2652], ["Ge", 0.75, 0.75, 0.2652], ["Ge", 0.125, 0.375, 0.221], ["Ge", 0.375, 0.125, 0.221], ["Ge", 0.125, 0.875, 0.221], ["Ge", 0.375, 0.625, 0.221], ["Ge", 0.625, 0.375, 0.221], ["Ge", 0.875, 0.125, 0.221], ["Ge", 0.625, 0.875, 0.221], ["Ge", 0.875, 0.625, 0.221], ["Ge", 0.0, 0.25, 0.1768], ["Ge", 0.25, 0.0, 0.1768], ["Ge", 0.0, 0.75, 0.1768], ["Ge", 0.25, 0.5, 0.1768], ["Ge", 0.5, 0.25, 0.1768], ["Ge", 0.75, 0.0, 0.1768], ["Ge", 0.5, 0.75, 0.1768], ["Ge", 0.75, 0.5, 0.1768], ["Ge", 0.125, 0.125, 0.1326], ["Ge", 0.375, 0.375, 0.1326], ["Ge", 0.125, 0.625, 0.1326], ["Ge", 0.375, 0.875, 0.1326], ["Ge", 0.625, 0.125, 0.1326], ["Ge", 0.875, 0.375, 0.1326], ["Ge", 0.625, 0.625, 0.1326], ["Ge", 0.875, 0.875, 0.1326], ["Ge", 0.9945, 0.004, 0.0891], ["Ge", 0.2464, 0.2555, 0.09], ["Ge", 0.9967, 0.5032, 0.0888], ["Ge", 0.2543, 0.7505, 0.0899], ["Ge", 0.5093, 0.9994, 0.085], ["Ge", 0.7521, 0.2431, 0.0866], ["Ge", 0.5084, 0.4932, 0.0887], ["Ge", 0.754, 0.7534, 0.0859], ["Ge", 0.1381, 0.3979, 0.0464], ["Ge", 0.3797, 0.1403, 0.0478], ["Ge", 0.126, 0.8759, 0.0491], ["Ge", 0.388, 0.6302, 0.0496], ["Ge", 0.633, 0.3727, 0.0405], ["Ge", 0.9068, 0.1549, 0.0428], ["Ge", 0.6488, 0.8892, 0.0362], ["Ge", 0.9018, 0.6434, 0.0428], ["Ge", 0.0718, 0.2865, 0.9845], ["Ge", 0.2363, 0.0252, 0.0098], ["Ge", 0.0383, 0.7726, 0.9884], ["Ge", 0.257, 0.5299, 0.0023], ["Ge", 0.4596, 0.2914, 0.9979], ["Ge", 0.8174, 0.0041, 0.9953], ["Ge", 0.5315, 0.7296, 0.0035], ["Ge", 0.763, 0.519, 0.0039], ["O", 0.9833, 0.6728, 0.7154], ["O", 0.1478, 0.1643, 0.552], ["Mg", 0.7014, 0.477, 0.8317], ["Al", 0.5191, 0.5147, 0.6225], ["O", 0.7516, 0.762, 0.6844], ["O", 0.5066, 0.4477, 0.906], ["Mg", 0.1162, 0.6072, 0.7577], ["O", 0.7449, 0.6318, 0.8019], ["O", 0.6811, 0.2574, 0.9116], ["Al", 0.5952, 0.5925, 0.7656], ["O", 0.9596, 0.4828, 0.494], ["O", 0.1694, 0.8011, 0.9593], ["O", 0.8341, 0.4755, 0.8698], ["O", 0.2841, 0.1011, 0.8864], ["O", 0.6278, 0.623, 0.629], ["O", 0.2609, 0.2043, 0.4763], ["O", 0.356, 0.864, 0.896], ["Al", 0.1559, 0.3119, 0.5667], ["O", 0.0722, 0.0094, 0.4967], ["O", 0.576, 0.7542, 0.7588], ["Al", 0.6485, 0.1131, 0.73], ["Al", 0.2786, 0.9818, 0.5958], ["Mg", 0.621, 0.8533, 0.7101], ["O", 0.632, 0.0401, 0.5488], ["O", 0.7433, 0.1022, 0.8395], ["Mg", 0.3827, 0.6798, 0.6975], ["Mg", 0.4681, 0.4255, 0.6984], ["O", 0.5183, 0.5434, 0.4917], ["Mg", 0.9149, 0.8646, 0.9202], ["O", 0.0653, 0.5254, 0.8817], ["O", 0.2998, 0.0087, 0.9605], ["O", 0.2893, 0.0028, 0.7288], ["Mg", 0.7508, 0.9582, 0.807], ["O", 0.0155, 0.3913, 0.5684], ["Mg", 0.7597, 0.1573, 0.5484], ["Mg", 0.2252, 0.3955, 0.807], ["Mg", 0.3563, 0.2231, 0.6385], ["O", 0.1539, 0.7712, 0.8666], ["O", 0.61, 0.1172, 0.4612], ["O", 0.0497, 0.3506, 0.817], ["Mg", 0.9923, 0.8376, 0.6808], ["Al", 0.0212, 0.6176, 0.6654], ["O", 0.2766, 0.1907, 0.8014], ["Mg", 0.4069, 0.852, 0.531], ["O", 0.9121, 0.3771, 0.7419], ["Mg", 0.3121, 0.7309, 0.9339], ["O", 0.2684, 0.3456, 0.8664], ["Mg", 0.4654, 0.581, 0.8609], ["Mg", 0.1872, 0.9215, 0.912], ["O", 0.1625, 0.918, 0.7996], ["O", 0.5663, 0.0379, 0.6895], ["O", 0.1324, 0.6112, 0.4695], ["Mg", 0.0977, 0.5201, 0.5324], ["O", 0.0958, 0.2336, 0.7191], ["Al", 0.8879, 0.0727, 0.6262], ["O", 0.6339, 0.9071, 0.6217], ["Mg", 0.6815, 0.8727, 0.5534], ["O", 0.235, 0.5656, 0.8153], ["O", 0.7384, 0.3301, 0.8013], ["O", 0.6361, 0.612, 0.9909], ["O", 0.3546, 0.3046, 0.6913], ["O", 0.5448, 0.1573, 0.7663], ["O", 0.9068, 0.0759, 0.5706], ["Mg", 0.2466, 0.5012, 0.6215], ["O", 0.1427, 0.1431, 0.9881], ["O", 0.1988, 0.6072, 0.574], ["O", 0.3929, 0.5508, 0.6533], ["O", 0.478, 0.7312, 0.9524], ["Mg", 0.9222, 0.9966, 0.7523], ["O", 0.4645, 0.8168, 0.6775], ["O", 0.782, 0.2608, 0.4972], ["Al", 0.184, 0.6176, 0.8645], ["O", 0.788, 0.4901, 0.9501], ["O", 0.4254, 0.9464, 0.803], ["O", 0.4013, 0.9609, 0.4782], ["O", 0.2347, 0.4106, 0.5311], ["O", 0.3097, 0.5927, 0.8975], ["Al", 0.049, 0.0458, 0.5515], ["O", 0.4407, 0.2309, 0.945], ["Mg", 0.1357, 0.0897, 0.7959], ["Al", 0.1978, 0.8853, 0.7468], ["O", 0.5849, 0.3858, 0.6456], ["Mg", 0.3571, 0.3144, 0.5088], ["Mg", 0.9159, 0.2521, 0.6946], ["O", 0.3841, 0.3808, 0.452], ["O", 0.9767, 0.1413, 0.7828], ["O", 0.0318, 0.9969, 0.9074], ["O", 0.9394, 0.2451, 0.9595], ["Mg", 0.1381, 0.088, 0.6875], ["Mg", 0.8266, 0.3463, 0.914], ["Mg", 0.3909, 0.0862, 0.7703], ["Mg", 0.6171, 0.2079, 0.8171], ["O", 0.4978, 0.1371, 0.6135], ["O", 0.8896, 0.5806, 0.6368], ["O", 0.0914, 0.7418, 0.6453], ["Al", 0.3329, 0.2096, 0.852], ["O", 0.82, 0.0404, 0.9385], ["Mg", 0.34, 0.5701, 0.5385], ["O", 0.9531, 0.7062, 0.9496], ["Mg", 0.9663, 0.5019, 0.8298], ["Mg", 0.3207, 0.4326, 0.9193], ["O", 0.8926, 0.8665, 0.7913], ["O", 0.3166, 0.7234, 0.502], ["Mg", 0.3566, 0.6315, 0.7816], ["O", 0.8797, 0.9329, 0.6485], ["Mg", 0.7457, 0.5863, 0.677], ["O", 0.5433, 0.5159, 0.8112], ["Al", 0.6101, 0.0543, 0.6365], ["Al", 0.9508, 0.1223, 0.9209], ["Al", 0.6153, 0.6416, 0.5203], ["O", 0.1369, 0.9379, 0.577], ["Mg", 0.593, 0.3956, 0.5471], ["O", 0.3642, 0.4138, 0.9834], ["O", 0.3434, 0.8375, 0.5952], ["Al", 0.5367, 0.296, 0.9047], ["O", 0.1616, 0.3244, 0.9392], ["Mg", 0.0901, 0.3453, 0.8803], ["O", 0.8411, 0.3545, 0.6538], ["O", 0.933, 0.9007, 0.9851], ["O", 0.6971, 0.7488, 0.4924], ["Mg", 0.7738, 0.6177, 0.5918], ["Mg", 0.9698, 0.4227, 0.6255], ["O", 0.4217, 0.7254, 0.8268], ["Al", 0.5191, 0.8271, 0.8034], ["O", 0.9436, 0.2326, 0.8822], ["Mg", 0.5059, 0.7788, 0.6174], ["Mg", 0.4178, 0.0163, 0.9151], ["O", 0.2378, 0.3277, 0.6127], ["O", 0.7322, 0.3169, 0.575], ["O", 0.4542, 0.5647, 0.7366], ["O", 0.365, 0.0352, 0.5529], ["Mg", 0.0179, 0.8025, 0.8286], ["Al", 0.7153, 0.3037, 0.63], ["Al", 0.7598, 0.3652, 0.7474], ["O", 0.4692, 0.5, 0.5717], ["Al", 0.5001, 0.1186, 0.558], ["O", 0.4879, 0.2263, 0.8584], ["O", 0.7379, 0.994, 0.746], ["Mg", 0.6213, 0.5603, 0.9314], ["O", 0.74, 0.1402, 0.6315], ["Mg", 0.9141, 0.5969, 0.9065], ["Mg", 0.2518, 0.0625, 0.5055], ["O", 0.7964, 0.7814, 0.585], ["O", 0.1058, 0.4868, 0.6604], ["Mg", 0.8751, 0.2153, 0.8254], ["O", 0.5445, 0.7548, 0.5513], ["O", 0.7152, 0.5354, 0.5417], ["O", 0.6874, 0.5005, 0.7307], ["O", 0.578, 0.9761, 0.9156], ["Mg", 0.175, 0.767, 0.5944], ["Mg", 0.2573, 0.1757, 0.9397], ["O", 0.6452, 0.8487, 0.8354], ["O", 0.879, 0.8815, 0.4676], ["O", 0.004, 0.6449, 0.8011], ["O", 0.4946, 0.257, 0.535], ["O", 0.2787, 0.0567, 0.644], ["Al", 0.7318, 0.7226, 0.848], ["Al", 0.7691, 0.8328, 0.6353], ["Mg", 0.2995, 0.8553, 0.8371], ["Mg", 0.8766, 0.7045, 0.7658], ["Mg", 0.8494, 0.3983, 0.5317], ["Al", 0.0432, 0.3202, 0.7617], ["O", 0.1572, 0.4356, 0.7511], ["O", 0.0669, 0.9423, 0.7196], ["O", 0.8649, 0.7573, 0.8739], ["O", 0.7381, 0.2346, 0.7177], ["Mg", 0.5367, 0.8194, 0.8987], ["O", 0.6239, 0.6633, 0.8836], ["Mg", 0.3946, 0.9737, 0.6822], ["O", 0.2501, 0.7335, 0.7415], ["Mg", 0.1953, 0.3632, 0.6969], ["Mg", 0.6921, 0.0858, 0.8984], ["O", 0.9928, 0.1412, 0.6556]]}, "structure_after_r2scan": {"lattice_angstrom": [[11.361, 0.0, 0.0], [0.0, 11.361, 0.0], [0.0, 0.0, 32.125]], "sites_fractional": [["Ge", 0.9811, 0.9694, 0.4464], ["Ge", 0.2722, 0.2666, 0.4273], ["Ge", 0.004, 0.5195, 0.4427], ["Ge", 0.2347, 0.7117, 0.4503], ["Ge", 0.4988, 0.0126, 0.4392], ["Ge", 0.7234, 0.2148, 0.4455], ["Ge", 0.4808, 0.4863, 0.4371], ["Ge", 0.7589, 0.7757, 0.4427], ["Ge", 0.1138, 0.3799, 0.3972], ["Ge", 0.3821, 0.1236, 0.3894], ["Ge", 0.1296, 0.8651, 0.4043], ["Ge", 0.3679, 0.6257, 0.3968], ["Ge", 0.6316, 0.3707, 0.4007], ["Ge", 0.8744, 0.1175, 0.4018], ["Ge", 0.6202, 0.8782, 0.3975], ["Ge", 0.8706, 0.6329, 0.399], ["Ge", 0.9947, 0.2458, 0.355], ["Ge", 0.2455, 0.9935, 0.3543], ["Ge", 0.0028, 0.7515, 0.3551], ["Ge", 0.2456, 0.499, 0.353], ["Ge", 0.508, 0.2557, 0.3517], ["Ge", 0.75, 0.9992, 0.3542], ["Ge", 0.4984, 0.75, 0.3541], ["Ge", 0.7509, 0.5001, 0.3552], ["Ge", 0.125, 0.125, 0.3094], ["Ge", 0.375, 0.375, 0.3094], ["Ge", 0.125, 0.625, 0.3094], ["Ge", 0.375, 0.875, 0.3094], ["Ge", 0.625, 0.125, 0.3094], ["Ge", 0.875, 0.375, 0.3094], ["Ge", 0.625, 0.625, 0.3094], ["Ge", 0.875, 0.875, 0.3094], ["Ge", 0.0, 0.0, 0.2652], ["Ge", 0.25, 0.25, 0.2652], ["Ge", 0.0, 0.5, 0.2652], ["Ge", 0.25, 0.75, 0.2652], ["Ge", 0.5, 0.0, 0.2652], ["Ge", 0.75, 0.25, 0.2652], ["Ge", 0.5, 0.5, 0.2652], ["Ge", 0.75, 0.75, 0.2652], ["Ge", 0.125, 0.375, 0.221], ["Ge", 0.375, 0.125, 0.221], ["Ge", 0.125, 0.875, 0.221], ["Ge", 0.375, 0.625, 0.221], ["Ge", 0.625, 0.375, 0.221], ["Ge", 0.875, 0.125, 0.221], ["Ge", 0.625, 0.875, 0.221], ["Ge", 0.875, 0.625, 0.221], ["Ge", 0.0, 0.25, 0.1768], ["Ge", 0.25, 0.0, 0.1768], ["Ge", 0.0, 0.75, 0.1768], ["Ge", 0.25, 0.5, 0.1768], ["Ge", 0.5, 0.25, 0.1768], ["Ge", 0.75, 0.0, 0.1768], ["Ge", 0.5, 0.75, 0.1768], ["Ge", 0.75, 0.5, 0.1768], ["Ge", 0.125, 0.125, 0.1326], ["Ge", 0.375, 0.375, 0.1326], ["Ge", 0.125, 0.625, 0.1326], ["Ge", 0.375, 0.875, 0.1326], ["Ge", 0.625, 0.125, 0.1326], ["Ge", 0.875, 0.375, 0.1326], ["Ge", 0.625, 0.625, 0.1326], ["Ge", 0.875, 0.875, 0.1326], ["Ge", 0.9989, 0.0008, 0.089], ["Ge", 0.2461, 0.2532, 0.0899], ["Ge", 0.9919, 0.5048, 0.0888], ["Ge", 0.2523, 0.7516, 0.0899], ["Ge", 0.5069, 0.0007, 0.0853], ["Ge", 0.7463, 0.2494, 0.0862], ["Ge", 0.5041, 0.4956, 0.0882], ["Ge", 0.7524, 0.753, 0.0853], ["Ge", 0.1226, 0.3854, 0.0468], ["Ge", 0.374, 0.1343, 0.0463], ["Ge", 0.1207, 0.8682, 0.0466], ["Ge", 0.3804, 0.6287, 0.0485], ["Ge", 0.6223, 0.3723, 0.0385], ["Ge", 0.8898, 0.1396, 0.0444], ["Ge", 0.6378, 0.8837, 0.0359], ["Ge", 0.8922, 0.6385, 0.0408], ["Ge", 0.0611, 0.2756, 0.9849], ["Ge", 0.2312, 0.0181, 0.0092], ["Ge", 0.0215, 0.7638, 0.9875], ["Ge", 0.245, 0.5208, 0.0037], ["Ge", 0.4454, 0.2869, 0.9964], ["Ge", 0.8038, 0.9956, 0.9945], ["Ge", 0.5198, 0.726, 0.0014], ["Ge", 0.7483, 0.5184, 0.0023], ["O", 0.9582, 0.6617, 0.7121], ["O", 0.1163, 0.1576, 0.548], ["Mg", 0.6802, 0.4669, 0.8284], ["Al", 0.4955, 0.5023, 0.6192], ["O", 0.7249, 0.7493, 0.6813], ["O", 0.4878, 0.4385, 0.9041], ["Mg", 0.0886, 0.5942, 0.7534], ["O", 0.7226, 0.6225, 0.7996], ["O", 0.6611, 0.2485, 0.91], ["Al", 0.5706, 0.5805, 0.7629], ["O", 0.9443, 0.4783, 0.4903], ["O", 0.153, 0.7942, 0.9584], ["O", 0.8101, 0.4677, 0.8678], ["O", 0.2625, 0.0921, 0.8848], ["O", 0.6048, 0.6097, 0.6256], ["O", 0.2535, 0.1957, 0.4745], ["O", 0.336, 0.8549, 0.8932], ["Al", 0.1313, 0.3045, 0.5624], ["O", 0.0507, 0.0011, 0.4946], ["O", 0.5509, 0.742, 0.7561], ["Al", 0.626, 0.1015, 0.7278], ["Al", 0.2586, 0.9717, 0.5927], ["Mg", 0.5921, 0.8371, 0.7063], ["O", 0.6091, 0.03, 0.5455], ["O", 0.7247, 0.0925, 0.8383], ["Mg", 0.3567, 0.6672, 0.6947], ["Mg", 0.4445, 0.413, 0.6955], ["O", 0.5046, 0.5387, 0.4882], ["Mg", 0.8999, 0.8525, 0.9181], ["O", 0.0436, 0.5157, 0.88], ["O", 0.2862, 0.0008, 0.9588], ["O", 0.2668, 0.9899, 0.7263], ["Mg", 0.7291, 0.9487, 0.8052], ["O", 0.9931, 0.386, 0.5653], ["Mg", 0.7366, 0.148, 0.5447], ["Mg", 0.2007, 0.3841, 0.8055], ["Mg", 0.3314, 0.2128, 0.6354], ["O", 0.1316, 0.7598, 0.8649], ["O", 0.6103, 0.1123, 0.4581], ["O", 0.0249, 0.3385, 0.8162], ["Mg", 0.9686, 0.8271, 0.6783], ["Al", 0.9991, 0.6077, 0.6622], ["O", 0.2547, 0.1794, 0.8001], ["Mg", 0.393, 0.8461, 0.5277], ["O", 0.8879, 0.3614, 0.7401], ["Mg", 0.2945, 0.7248, 0.9321], ["O", 0.2476, 0.3352, 0.8653], ["Mg", 0.4436, 0.5701, 0.8584], ["Mg", 0.1688, 0.9153, 0.9108], ["O", 0.1392, 0.906, 0.7976], ["O", 0.5435, 0.0233, 0.6876], ["O", 0.1199, 0.6087, 0.4659], ["Mg", 0.0784, 0.5149, 0.5299], ["O", 0.0692, 0.2226, 0.7156], ["Al", 0.8617, 0.0605, 0.6237], ["O", 0.6102, 0.8958, 0.6187], ["Mg", 0.6599, 0.8649, 0.5522], ["O", 0.2163, 0.552, 0.8153], ["O", 0.7159, 0.3187, 0.7991], ["O", 0.6249, 0.6122, 0.9866], ["O", 0.3279, 0.2957, 0.6877], ["O", 0.5224, 0.1437, 0.7645], ["O", 0.8795, 0.0612, 0.568], ["Mg", 0.2243, 0.4889, 0.6187], ["O", 0.1331, 0.1343, 0.989], ["O", 0.1799, 0.5988, 0.5713], ["O", 0.3699, 0.5407, 0.6496], ["O", 0.4586, 0.7314, 0.9518], ["Mg", 0.9025, 0.9885, 0.7515], ["O", 0.438, 0.8035, 0.674], ["O", 0.7753, 0.2531, 0.4949], ["Al", 0.1637, 0.6066, 0.8637], ["O", 0.7735, 0.4817, 0.9489], ["O", 0.4012, 0.9338, 0.8008], ["O", 0.4083, 0.9476, 0.476], ["O", 0.21, 0.4017, 0.5264], ["O", 0.2883, 0.5834, 0.8975], ["Al", 0.0226, 0.0349, 0.5499], ["O", 0.4216, 0.2271, 0.9437], ["Mg", 0.1148, 0.0771, 0.7986], ["Al", 0.1738, 0.8749, 0.7445], ["O", 0.5604, 0.3729, 0.6418], ["Mg", 0.3419, 0.3118, 0.5082], ["Mg", 0.8924, 0.2411, 0.6915], ["O", 0.3733, 0.3757, 0.4505], ["O", 0.9603, 0.1347, 0.7821], ["O", 0.0121, 0.9894, 0.9067], ["O", 0.9278, 0.2294, 0.962], ["Mg", 0.1127, 0.0773, 0.6844], ["Mg", 0.8042, 0.3399, 0.9119], ["Mg", 0.3681, 0.0734, 0.7682], ["Mg", 0.5965, 0.1951, 0.8148], ["O", 0.473, 0.1229, 0.6108], ["O", 0.8683, 0.57, 0.6338], ["O", 0.0698, 0.7325, 0.6427], ["Al", 0.3122, 0.2001, 0.8503], ["O", 0.8001, 0.0356, 0.9389], ["Mg", 0.3215, 0.5674, 0.5364], ["O", 0.9396, 0.6976, 0.9474], ["Mg", 0.9444, 0.4922, 0.8279], ["Mg", 0.3033, 0.4223, 0.9178], ["O", 0.8716, 0.8567, 0.7898], ["O", 0.3004, 0.7189, 0.4996], ["Mg", 0.3312, 0.6198, 0.7792], ["O", 0.8551, 0.9205, 0.6457], ["Mg", 0.7232, 0.574, 0.6747], ["O", 0.5215, 0.5044, 0.8087], ["Al", 0.5858, 0.0425, 0.6346], ["Al", 0.9317, 0.1143, 0.9211], ["Al", 0.6016, 0.6335, 0.517], ["O", 0.1163, 0.9294, 0.5738], ["Mg", 0.5761, 0.3856, 0.5456], ["O", 0.3499, 0.4096, 0.9826], ["O", 0.3245, 0.8288, 0.591], ["Al", 0.5172, 0.2871, 0.9025], ["O", 0.1457, 0.3156, 0.9389], ["Mg", 0.0697, 0.3376, 0.8796], ["O", 0.8177, 0.3446, 0.6511], ["O", 0.916, 0.8912, 0.9835], ["O", 0.6854, 0.7366, 0.4882], ["Mg", 0.7516, 0.6055, 0.5895], ["Mg", 0.9468, 0.4117, 0.623], ["O", 0.3993, 0.7131, 0.8242], ["Al", 0.496, 0.8152, 0.8008], ["O", 0.9219, 0.2261, 0.8832], ["Mg", 0.4835, 0.7657, 0.6147], ["Mg", 0.3993, 0.0057, 0.9118], ["O", 0.2182, 0.3174, 0.6069], ["O", 0.7128, 0.3053, 0.5725], ["O", 0.4291, 0.5523, 0.7339], ["O", 0.3402, 0.0292, 0.5491], ["Mg", 0.9984, 0.7905, 0.8256], ["Al", 0.6926, 0.2919, 0.6276], ["Al", 0.7355, 0.3529, 0.7449], ["O", 0.448, 0.488, 0.5679], ["Al", 0.4782, 0.1085, 0.5552], ["O", 0.4672, 0.2149, 0.857], ["O", 0.7213, 0.9892, 0.7446], ["Mg", 0.6081, 0.5478, 0.9282], ["O", 0.7152, 0.1285, 0.6293], ["Mg", 0.894, 0.5895, 0.9046], ["Mg", 0.2188, 0.0645, 0.5064], ["O", 0.7728, 0.7691, 0.5825], ["O", 0.084, 0.4765, 0.6576], ["Mg", 0.8552, 0.2085, 0.8248], ["O", 0.5274, 0.7441, 0.5475], ["O", 0.6984, 0.5245, 0.5384], ["O", 0.6641, 0.4892, 0.7283], ["O", 0.5594, 0.967, 0.9134], ["Mg", 0.1559, 0.7579, 0.5921], ["Mg", 0.2423, 0.1666, 0.9387], ["O", 0.6221, 0.8378, 0.8328], ["O", 0.8649, 0.8761, 0.4634], ["O", 0.9817, 0.6337, 0.7981], ["O", 0.4788, 0.2473, 0.5323], ["O", 0.2549, 0.0452, 0.6409], ["Al", 0.7099, 0.7125, 0.8457], ["Al", 0.7449, 0.8205, 0.6328], ["Mg", 0.2774, 0.8422, 0.8349], ["Mg", 0.8532, 0.6954, 0.7637], ["Mg", 0.8339, 0.3913, 0.5292], ["Al", 0.0175, 0.3011, 0.7606], ["O", 0.1313, 0.422, 0.7502], ["O", 0.0433, 0.9314, 0.7173], ["O", 0.8422, 0.7467, 0.8725], ["O", 0.7097, 0.2257, 0.7142], ["Mg", 0.5186, 0.8106, 0.8962], ["O", 0.6022, 0.654, 0.8816], ["Mg", 0.3699, 0.961, 0.6796], ["O", 0.224, 0.7217, 0.739], ["Mg", 0.1699, 0.3531, 0.6962], ["Mg", 0.6734, 0.0769, 0.8971], ["O", 0.9684, 0.1301, 0.6516]]}, "definitions": "The barrier for holes is the channel's valence edge less the insulator's, and that for electrons is the insulator's conduction edge less the channel's. By our own rule, the glass's valence edge passes over one filled level for every 20 anions, which in oxides usually puts it 0.2 to 0.7 eV under the highest, and with nitrogen can put it further. Its conduction edge passes over up to as many empty levels that are spread over fewer than ten atoms.", "run_times": ["r²SCAN and HSE06 on the channel's crystal in our DFT code (8 atoms): 44 s on 16 vCPUs (Intel Xeon).", "melt, quench and vibrations of the glass with PET-MAD, 6 runs (129 atoms): 3,215 to 3,412 s each on 4 vCPUs (AMD EPYC).", "r²SCAN relaxation of the glass in our DFT code, 6 runs (129 atoms): 93 to 545 s each on 16 vCPUs (AMD EPYC, Intel Xeon).", "levels of the glass in our DFT code, once with HSE06 and twice with dielectric-dependent PBE0, 6 runs (129 atoms): 276 to 616 s each on 16 vCPUs (AMD EPYC, Intel Xeon).", "melt and quench of the insulator on the channel with PET-MAD, 10 runs (261 atoms): 634 to 2,648 s each on 16 vCPUs (AMD EPYC, Intel Xeon).", "r²SCAN relaxation of the stack in our DFT code, 10 runs (261 atoms): 239 to 465 s each on 16 vCPUs (AMD EPYC, Intel Xeon)."]}